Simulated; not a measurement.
{"material": "amorphous SiO₂/largely crystalline HfO₂ with an oxide layer of 75% In and 25% Ca", "family": "dipole layers between amorphous silica and largely crystalline hafnia", "design": {"dopant": "Ca", "codopant": "In", "share": 75}, "added_cations_1e14_per_cm2": {"Ca": 1.81, "In": 5.44}, "method": "Learned potentials made this structure. NEP89 quenched the two films, and PET-MAD relaxed them, and then, with every mass set to 25 u, melted the middle of the stack at 5000 K, held it at 3200 K for 4.5 ps, cooled it to 1400 K in 9 ps and then to 100 K, and relaxed it. r²SCAN at 500 eV (PAW, Γ point, dipole correction) then relaxed it for up to 12 steps, towards 0.12 eV/Å. Atoms tagged 0 stayed where the potentials put them, and those tagged 2 moved as one body. The undoped stacks' and crystalline oxides' values were calculated beforehand in the DFT code, with the same PAW files. A threshold shift is the vacuum step of a blank, which is the same stack with a layer of HfO₂, less this stack's.", "check_against_measurements": "This method missed its check: for six elements, differences between mean shifts were 0.32 V off, where 0.25 was allowed and predicting no change gives 0.44. That supports a large change's direction, and not its size. The other quantities are unchecked. No measured shift was compared for Ca. No measured shift was compared for In.", "limits": "There is no silicon channel, gate metal or fixed charge, and the layer was put at the interface by hand. The potentials have no explicit long-range electrostatics. PET-MAD's energies favour large dipoles more than r²SCAN's do, so it probably exaggerates differences between layers. The slab's free faces can set its gap. The melt's height is fixed by an assumed volume for each oxide, which the added thickness mostly repeats.", "note": "This is one small glass. Its step scatters from glass to glass by 0.6 to 1.2 V, depending on the layer, so only the mean of many is a prediction. A state's shares are as the DFT code divides it among the atoms, and another division would give other shares.", "zero_of_the_shifts": "The blank only adds HfO₂ to HfO₂, which should shift nothing, yet its vacuum step lies 0.26 ± 0.05 V from that of the stack with no layer, for an unknown cause. So the zero of these shifts is unsure by about that much, and those from the blank were mostly more negative than the measured ones.", "threshold_shift_of_all_cells_V": {"mean": -0.485, "standard_error": 0.079, "cells": 127, "mean_from_the_stack_with_no_layer": -0.219}, "r2SCAN": {"vacuum_step_hafnia_less_silica_eV": -0.38, "slab_gap_eV": 2.792, "highest_filled_state_shares": {"O": 0.96, "Si": 0.0, "Hf": 0.04, "In": 0.0, "Ca": 0.0}, "lowest_empty_state_shares": {"O": 0.58, "Si": 0.03, "Hf": 0.05, "In": 0.32, "Ca": 0.01}, "threshold_shift_V": -1.264, "largest_force_left_eV_per_angstrom": 0.092, "dopants": {"Ca": {"effective_coordination_number": 4.63, "oxygen_bond_angstrom": 2.323, "share_of_its_oxygens_on_Si": 0.18, "share_of_its_oxygens_on_Hf": 0.82}, "In": {"effective_coordination_number": 4.88, "oxygen_bond_angstrom": 2.135, "share_of_its_oxygens_on_Si": 0.38, "share_of_its_oxygens_on_Hf": 0.79}}, "Si_O_Si_bridges": 42, "oxygens_on_one_Si": 12, "O_O_bonds": 0}, "structure_from_the_learned_potentials": {"cell_angstrom": [10.5, 10.5, 29.0], "elements": "O Si Si O O Si Si O O Si O O Si O O O O O Si O O O O O O O O O Si O O Si O O O Si Si O O O Si O O O Si O O Si O O Si Si Si O Si O O O O Si O O Si Si Si O Si Si O O O O O O Hf O Hf Hf O O O O Hf Hf O Hf O O O O O O Hf Hf O O Hf Hf O O Hf O O Hf Hf O O O O Hf Hf O O Hf O O Hf O O O O O Hf O O Hf O Hf O Hf O O O O Hf O O O Hf O O O O Hf In In O O In In O O In O In O O Ca O O O O Ca", "tags": "0111010000010110100011110101010100000000111101111010001110010101110110011122112221212211122212112211221222211112112111221212121112222212112211211111111111111111111", "positions_angstrom": [[0.079, 10.281, 7.823], [9.298, 2.014, 11.121], [6.813, 5.523, 11.12], [1.264, 3.79, 9.986], [1.404, 2.57, 7.619], [6.856, 3.162, 9.319], [5.028, 10.358, 7.187], [2.867, 2.865, 5.509], [10.083, 4.404, 7.842], [9.795, 4.608, 6.231], [2.537, 8.238, 8.591], [8.284, 2.872, 10.11], [1.362, 2.436, 5.997], [9.751, 4.677, 15.876], [4.491, 0.057, 11.177], [9.0, 10.304, 5.664], [7.626, 6.864, 10.685], [5.268, 10.115, 8.766], [1.043, 3.939, 8.419], [8.203, 4.44, 5.88], [8.647, 9.104, 9.304], [5.355, 6.045, 11.783], [0.823, 9.302, 10.212], [0.817, 6.644, 14.709], [4.459, 1.349, 6.883], [0.966, 8.64, 12.956], [0.972, 0.906, 5.607], [4.733, 8.011, 10.171], [0.024, 10.211, 6.185], [9.229, 8.553, 11.788], [4.045, 9.175, 6.654], [4.648, 1.721, 11.192], [6.815, 3.069, 7.663], [0.403, 8.743, 5.664], [2.076, 5.134, 8.024], [9.358, 0.05, 8.875], [3.682, 5.298, 8.246], [0.218, 3.483, 5.47], [10.279, 6.094, 5.781], [7.656, 1.917, 5.544], [4.095, 6.744, 10.944], [3.756, 0.732, 15.047], [2.093, 4.072, 12.602], [3.091, 2.246, 11.114], [0.621, 7.326, 6.404], [3.78, 5.585, 9.853], [0.228, 2.499, 11.778], [5.302, 9.501, 10.24], [6.741, 9.354, 11.023], [2.228, 7.192, 6.193], [10.459, 6.184, 16.003], [4.264, 2.882, 6.355], [7.805, 0.562, 6.409], [8.265, 0.832, 7.954], [0.33, 8.376, 11.496], [5.623, 2.265, 9.979], [6.556, 4.713, 9.743], [6.435, 10.212, 6.405], [4.238, 3.925, 7.612], [2.663, 4.177, 14.12], [4.31, 6.599, 7.492], [0.683, 7.018, 10.57], [3.308, 7.849, 7.202], [1.695, 3.1, 11.375], [1.073, 7.968, 9.245], [9.803, 0.85, 10.148], [7.058, 3.302, 6.092], [8.058, 8.44, 10.672], [3.047, 7.253, 12.011], [5.545, 3.432, 5.475], [0.199, 7.421, 7.989], [8.461, 1.478, 12.373], [9.874, 7.484, 19.718], [6.927, 3.277, 19.296], [4.212, 3.894, 22.004], [0.33, 3.897, 23.478], [5.571, 9.207, 19.216], [2.568, 7.593, 13.975], [5.627, 5.649, 21.521], [3.098, 5.644, 21.716], [2.772, 0.393, 23.526], [7.101, 7.943, 19.563], [6.875, 2.144, 23.104], [0.148, 5.464, 19.227], [8.349, 5.645, 21.716], [6.876, 9.143, 23.104], [3.682, 6.321, 17.052], [1.315, 1.161, 16.79], [1.206, 3.863, 18.105], [8.021, 7.393, 23.528], [5.581, 3.897, 23.476], [5.624, 2.147, 21.519], [4.956, 2.227, 15.815], [1.627, 9.142, 23.106], [9.335, 9.397, 17.798], [9.602, 3.805, 19.892], [1.626, 5.643, 23.106], [4.213, 7.395, 22.005], [4.947, 3.568, 17.323], [1.656, 3.632, 15.222], [1.626, 2.144, 23.104], [0.33, 0.397, 23.477], [6.652, 3.648, 15.039], [9.463, 3.894, 22.004], [9.462, 7.396, 22.004], [0.33, 7.399, 23.48], [0.376, 2.148, 21.52], [9.077, 2.047, 17.304], [9.586, 0.511, 19.912], [8.265, 7.622, 18.01], [2.825, 7.523, 18.372], [3.099, 9.143, 21.716], [6.844, 8.98, 17.061], [0.419, 2.872, 16.626], [8.022, 0.393, 23.527], [0.756, 6.485, 17.381], [7.915, 0.178, 16.689], [4.206, 3.739, 19.849], [2.771, 7.391, 23.529], [3.098, 2.146, 21.715], [6.587, 6.358, 17.471], [8.348, 9.145, 21.716], [2.849, 10.422, 16.65], [2.772, 3.894, 23.53], [2.126, 5.983, 19.404], [9.462, 0.395, 22.003], [4.56, 0.342, 19.91], [5.243, 2.134, 19.138], [3.287, 5.697, 14.234], [4.211, 0.395, 22.003], [5.58, 0.399, 23.477], [0.377, 5.649, 21.522], [8.348, 2.146, 21.714], [5.58, 7.398, 23.479], [0.071, 9.369, 19.373], [0.376, 9.148, 21.52], [8.824, 5.662, 18.24], [6.532, 6.443, 14.828], [6.877, 5.643, 23.106], [5.627, 9.148, 21.521], [4.292, 7.682, 19.77], [1.785, 9.306, 18.425], [8.022, 3.893, 23.528], [8.537, 2.171, 19.266], [5.337, 7.533, 16.207], [7.238, 2.633, 13.374], [4.358, 8.318, 14.473], [6.965, 0.762, 18.621], [10.372, 8.846, 14.921], [3.261, 4.538, 18.174], [6.53, 1.003, 15.371], [9.038, 10.28, 15.136], [5.4, 5.147, 13.821], [5.422, 1.894, 12.6], [7.671, 5.179, 16.148], [7.214, 4.588, 12.385], [9.177, 7.242, 15.957], [5.242, 10.244, 13.699], [4.242, 1.242, 17.494], [4.121, 3.443, 14.308], [1.89, 8.979, 15.482], [4.234, 8.953, 17.518], [6.695, 5.477, 19.584]]}, "structure_after_r2SCAN": {"cell_angstrom": [10.5, 10.5, 29.0], "elements": "O Si Si O O Si Si O O Si O O Si O O O O O Si O O O O O O O O O Si O O Si O O O Si Si O O O Si O O O Si O O Si O O Si Si Si O Si O O O O Si O O Si Si Si O Si Si O O O O O O Hf O Hf Hf O O O O Hf Hf O Hf O O O O O O Hf Hf O O Hf Hf O O Hf O O Hf Hf O O O O Hf Hf O O Hf O O Hf O O O O O Hf O O Hf O Hf O Hf O O O O Hf O O O Hf O O O O Hf In In O O In In O O In O In O O Ca O O O O Ca", "tags": "0111010000010110100011110101010100000000111101111010001110010101110110011122112221212211122212112211221222211112112111221212121112222212112211211111111111111111111", "positions_angstrom": [[0.079, 10.281, 7.823], [9.289, 2.049, 11.098], [6.845, 5.579, 11.052], [1.232, 3.798, 9.978], [1.404, 2.57, 7.619], [6.851, 3.2, 9.307], [5.028, 10.358, 7.187], [2.867, 2.865, 5.509], [10.083, 4.404, 7.842], [9.795, 4.608, 6.231], [2.537, 8.238, 8.591], [8.279, 2.904, 10.077], [1.362, 2.436, 5.997], [9.799, 4.978, 15.674], [4.496, 0.129, 11.155], [9.0, 10.304, 5.664], [7.663, 6.914, 10.625], [5.268, 10.115, 8.766], [1.043, 3.939, 8.419], [8.203, 4.44, 5.88], [8.634, 9.125, 9.294], [5.389, 6.122, 11.696], [0.802, 9.352, 10.152], [1.024, 6.666, 14.498], [4.459, 1.349, 6.883], [0.984, 8.848, 12.883], [0.972, 0.906, 5.607], [4.76, 8.05, 10.108], [0.024, 10.211, 6.185], [9.216, 8.637, 11.784], [4.045, 9.175, 6.654], [4.642, 1.803, 11.165], [6.815, 3.069, 7.663], [0.403, 8.743, 5.664], [2.076, 5.134, 8.024], [9.358, 0.05, 8.875], [3.682, 5.298, 8.246], [0.218, 3.483, 5.47], [10.279, 6.094, 5.781], [7.656, 1.917, 5.544], [4.108, 6.798, 10.885], [3.806, 0.933, 14.87], [2.045, 4.226, 12.535], [3.076, 2.31, 11.142], [0.621, 7.326, 6.404], [3.782, 5.597, 9.841], [0.21, 2.54, 11.789], [5.3, 9.542, 10.246], [6.734, 9.393, 11.035], [2.228, 7.192, 6.193], [10.549, 6.471, 15.749], [4.264, 2.882, 6.355], [7.805, 0.562, 6.409], [8.265, 0.832, 7.954], [0.313, 8.469, 11.468], [5.583, 2.331, 9.92], [6.575, 4.767, 9.677], [6.435, 10.212, 6.405], [4.238, 3.925, 7.612], [2.737, 4.424, 13.989], [4.31, 6.599, 7.492], [0.642, 7.08, 10.582], [3.308, 7.849, 7.202], [1.673, 3.161, 11.385], [1.066, 7.986, 9.241], [9.808, 0.895, 10.121], [7.058, 3.302, 6.092], [8.052, 8.486, 10.67], [3.024, 7.364, 11.878], [5.545, 3.432, 5.475], [0.199, 7.421, 7.989], [8.417, 1.501, 12.311], [9.856, 7.871, 19.448], [6.89, 3.666, 19.026], [4.154, 4.302, 21.762], [0.272, 4.305, 23.237], [5.487, 9.591, 19.082], [2.601, 7.775, 13.844], [5.569, 6.057, 21.28], [3.04, 6.052, 21.474], [2.714, 0.801, 23.285], [7.097, 8.408, 19.226], [6.817, 2.551, 22.863], [0.142, 5.847, 19.004], [8.291, 6.052, 21.475], [6.818, 9.55, 22.863], [3.688, 6.662, 16.79], [1.3, 1.449, 16.567], [1.16, 4.173, 17.94], [7.963, 7.8, 23.287], [5.523, 4.305, 23.235], [5.566, 2.555, 21.277], [4.947, 2.475, 15.612], [1.569, 9.55, 22.864], [9.364, 9.771, 17.531], [9.534, 4.218, 19.649], [1.568, 6.051, 22.865], [4.155, 7.802, 21.764], [4.886, 3.888, 17.069], [1.821, 3.924, 15.189], [1.568, 2.551, 22.863], [0.272, 0.805, 23.236], [6.699, 3.88, 14.966], [9.405, 4.302, 21.763], [9.404, 7.804, 21.763], [0.272, 7.806, 23.239], [0.318, 2.556, 21.279], [9.072, 2.439, 17.112], [9.527, 0.88, 19.663], [8.266, 8.005, 17.698], [2.805, 7.849, 18.102], [3.041, 9.551, 21.475], [7.0, 9.272, 16.516], [0.428, 3.183, 16.443], [7.964, 0.801, 23.285], [0.799, 6.81, 17.155], [7.966, 0.541, 16.476], [4.174, 4.146, 19.598], [2.713, 7.799, 23.287], [3.04, 2.554, 21.474], [6.594, 6.7, 17.261], [8.29, 9.552, 21.475], [2.858, 10.73, 16.485], [2.714, 4.301, 23.288], [2.126, 6.33, 19.166], [9.404, 0.803, 21.762], [4.499, 0.755, 19.688], [5.201, 2.541, 18.913], [3.444, 5.901, 14.049], [4.153, 0.803, 21.762], [5.522, 0.806, 23.236], [0.319, 6.056, 21.28], [8.29, 2.553, 21.473], [5.522, 7.805, 23.238], [0.055, 9.751, 19.146], [0.318, 9.555, 21.279], [8.836, 6.043, 17.944], [6.658, 6.69, 14.638], [6.819, 6.051, 22.864], [5.569, 9.555, 21.28], [4.24, 8.044, 19.562], [1.791, 9.646, 18.239], [7.964, 4.301, 23.287], [8.507, 2.568, 19.049], [5.393, 7.827, 15.976], [7.286, 2.711, 13.377], [4.397, 8.533, 14.271], [6.921, 1.122, 18.336], [10.43, 9.32, 14.822], [3.204, 4.869, 17.884], [6.577, 1.306, 15.112], [9.212, 10.874, 14.953], [5.516, 5.324, 13.737], [5.474, 2.005, 12.521], [7.719, 5.429, 16.022], [7.266, 4.659, 12.308], [9.361, 7.628, 15.639], [5.363, 10.4, 13.584], [4.187, 1.576, 17.3], [4.164, 3.618, 14.087], [1.931, 9.18, 15.38], [4.299, 9.29, 17.319], [6.641, 5.872, 19.357]]}, "run_times": ["melt and quench of 2 cells with the learned potential PET-MAD, 64 runs (163 atoms): 2,152 to 5,158 s each on 4 vCPUs (AMD EPYC, Intel Xeon).", "r²SCAN relaxation, 127 runs (163 atoms): 127 to 1,056 s each on 16 vCPUs (AMD EPYC, Intel Xeon).", "HSE06 single point, 4 runs (163 atoms): 449 to 488 s each on 16 vCPUs (AMD EPYC)."]}